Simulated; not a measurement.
{"series": "A free film of a compound in the phase α (corundum, R-3c) with (01-12) faces, 6 layers of cations thick, at its crystal's own lattice, bare", "what_changes": "the compound", "about": "These values are gathered from the members' own records, and the series may have further members that aren't given here. A pair of members is compared in the methods that have both. The methods disagree on it if two put it in opposite orders, each by more than any stated margin, and it's otherwise too close to tell if one is within that margin. Signs are counted likewise. A percentage is null where the mean size is within the margin. Agreement between methods doesn't show that they're right.", "quantities": [{"quantity": "the mean surface energy of its two faces, in J/m²", "methods_and_checks": ["Single points, in VASP unless another code is named, on r²SCAN+rVV10 structures that the learned potential PET-MAD searched, at 0 K with static nuclei. One-shot HSE06 is HSE06's energy and levels on r²SCAN+rVV10's orbitals, without self-consistency. r²SCAN+rVV10's bare surface energies, as means over Wulff shapes, against 17 measured on oxides, nearly all by calorimetry on powders: 28% off on average (our mark is 25%), and 7 are too large in size; the changes between them are 79% off (mark 50%), and 37 of 49 go the right way. This missed our marks. The measurements disagree too: monoclinic ZrO2 has 3.45 J/m² by its heat of solution (Radha et al., 2009), and 1.93 by that of adsorbing water (Drazin and Castro, 2015). r²SCAN+rVV10's shifts of the outer atoms, against 18 from diffraction on TiO2, Al2O3, MgO and ZnO: 64% off on average (our mark is 40%), and 12 are too large in size; 16 of 18 have the right sign. This missed our marks. A search with twice the effort, from another seed, found a lower form, by over 0.02 J/m², in 0 of 40 bare films that keep their phase. The largest gain was 0.00 J/m², or 0% of their mean surface energy. The records give the forms so found, but a film with no such start may have missed as much."], "members": [{"member": "Al2O3", "r²SCAN+rVV10": 2.191, "r²SCAN": 1.959, "PBEsol": 1.839, "LDA": 2.039, "one-shot HSE06": 1.806}, {"member": "Ga2O3", "r²SCAN+rVV10": 1.785, "r²SCAN": 1.54, "PBEsol": 1.396, "LDA": 1.604, "one-shot HSE06": 1.398}], "agreement": {"margin": 0.02, "all methods": {"on_each_member's_sign": {"agree": 2, "disagree": 0}, "on_each_pair's_order": {"agree": 1, "disagree": 0}}, "r²SCAN against r²SCAN+rVV10": {"on_each_member's_sign": {"agree": 2, "disagree": 0}, "on_each_pair's_order": {"agree": 1, "disagree": 0}, "mean_difference": -0.238, "mean_absolute_difference_as_percent_of_the_mean_size": 12.0, "mean_absolute_difference_in_changes_between_members_as_percent_of_their_mean_size": 3.2}, "PBEsol against r²SCAN+rVV10": {"on_each_member's_sign": {"agree": 2, "disagree": 0}, "on_each_pair's_order": {"agree": 1, "disagree": 0}, "mean_difference": -0.37, "mean_absolute_difference_as_percent_of_the_mean_size": 18.6, "mean_absolute_difference_in_changes_between_members_as_percent_of_their_mean_size": 9.1}, "LDA against r²SCAN+rVV10": {"on_each_member's_sign": {"agree": 2, "disagree": 0}, "on_each_pair's_order": {"agree": 1, "disagree": 0}, "mean_difference": -0.166, "mean_absolute_difference_as_percent_of_the_mean_size": 8.4, "mean_absolute_difference_in_changes_between_members_as_percent_of_their_mean_size": 7.1}, "one-shot HSE06 against r²SCAN+rVV10": {"on_each_member's_sign": {"agree": 2, "disagree": 0}, "on_each_pair's_order": {"agree": 1, "disagree": 0}, "mean_difference": -0.386, "mean_absolute_difference_as_percent_of_the_mean_size": 19.4, "mean_absolute_difference_in_changes_between_members_as_percent_of_their_mean_size": 0.5}}}, {"quantity": "the film's energy over the compound's usual crystal, in meV per cation", "methods_and_checks": ["Single points, in VASP unless another code is named, on r²SCAN+rVV10 structures that the learned potential PET-MAD searched, at 0 K with static nuclei. One-shot HSE06 is HSE06's energy and levels on r²SCAN+rVV10's orbitals, without self-consistency. r²SCAN+rVV10's bare surface energies, as means over Wulff shapes, against 17 measured on oxides, nearly all by calorimetry on powders: 28% off on average (our mark is 25%), and 7 are too large in size; the changes between them are 79% off (mark 50%), and 37 of 49 go the right way. This missed our marks. The measurements disagree too: monoclinic ZrO2 has 3.45 J/m² by its heat of solution (Radha et al., 2009), and 1.93 by that of adsorbing water (Drazin and Castro, 2015). r²SCAN+rVV10's shifts of the outer atoms, against 18 from diffraction on TiO2, Al2O3, MgO and ZnO: 64% off on average (our mark is 40%), and 12 are too large in size; 16 of 18 have the right sign. This missed our marks. A search with twice the effort, from another seed, found a lower form, by over 0.02 J/m², in 0 of 40 bare films that keep their phase. The largest gain was 0.00 J/m², or 0% of their mean surface energy. The records give the forms so found, but a film with no such start may have missed as much."], "members": [{"member": "Al2O3", "r²SCAN+rVV10": 553.9, "r²SCAN": 495.3, "PBEsol": 464.9, "LDA": 515.5, "one-shot HSE06": 456.6}, {"member": "Ga2O3", "r²SCAN+rVV10": 492.2, "r²SCAN": 454.4, "PBEsol": 410.8, "LDA": 437.4, "one-shot HSE06": 458.9}], "agreement": {"margin": 3.0, "all methods": {"on_each_member's_sign": {"agree": 2, "disagree": 0}, "on_each_pair's_order": {"agree": 0, "disagree": 0, "too_close_to_tell": 1}}, "r²SCAN against r²SCAN+rVV10": {"on_each_member's_sign": {"agree": 2, "disagree": 0}, "on_each_pair's_order": {"agree": 1, "disagree": 0}, "mean_difference": -48.2, "mean_absolute_difference_as_percent_of_the_mean_size": 9.2, "mean_absolute_difference_in_changes_between_members_as_percent_of_their_mean_size": 33.7}, "PBEsol against r²SCAN+rVV10": {"on_each_member's_sign": {"agree": 2, "disagree": 0}, "on_each_pair's_order": {"agree": 1, "disagree": 0}, "mean_difference": -85.2, "mean_absolute_difference_as_percent_of_the_mean_size": 16.3, "mean_absolute_difference_in_changes_between_members_as_percent_of_their_mean_size": 12.3}, "LDA against r²SCAN+rVV10": {"on_each_member's_sign": {"agree": 2, "disagree": 0}, "on_each_pair's_order": {"agree": 1, "disagree": 0}, "mean_difference": -46.6, "mean_absolute_difference_as_percent_of_the_mean_size": 8.9, "mean_absolute_difference_in_changes_between_members_as_percent_of_their_mean_size": 26.6}, "one-shot HSE06 against r²SCAN+rVV10": {"on_each_member's_sign": {"agree": 2, "disagree": 0}, "on_each_pair's_order": {"agree": 0, "disagree": 0, "too_close_to_tell": 1}, "mean_difference": -65.3, "mean_absolute_difference_as_percent_of_the_mean_size": 12.5, "mean_absolute_difference_in_changes_between_members_as_percent_of_their_mean_size": 103.7}}}, {"quantity": "the film's gap, in eV", "methods_and_checks": ["Single points, in VASP unless another code is named, on r²SCAN+rVV10 structures that the learned potential PET-MAD searched, at 0 K with static nuclei. One-shot HSE06 is HSE06's energy and levels on r²SCAN+rVV10's orbitals, without self-consistency. The crystals' ionisation energies in HSE06, one-shot or self-consistent, against 9 from photoemission on oxides and GaN: 7% off on average (our mark is 10%), and 3 are too large in size; the changes between them are 71% off (mark 50%), and 24 of 27 go the right way. This missed our marks. A search with twice the effort, from another seed, found a lower form, by over 0.02 J/m², in 0 of 40 bare films that keep their phase. The largest gain was 0.00 J/m², or 0% of their mean surface energy. The records give the forms so found, but a film with no such start may have missed as much. One-shot gaps are wider than self-consistent ones by 10% in TiO2, 32% in CeO2, and within 5% of them in our other compounds that had both."], "members": [{"member": "Al2O3", "r²SCAN+rVV10": 4.77, "one-shot HSE06": 5.77}, {"member": "Ga2O3", "r²SCAN+rVV10": 2.83, "one-shot HSE06": 3.95}], "agreement": {"margin": 0.05, "one-shot HSE06 against r²SCAN+rVV10": {"on_each_member's_sign": {"agree": 2, "disagree": 0}, "on_each_pair's_order": {"agree": 1, "disagree": 0}, "mean_difference": 1.06, "mean_absolute_difference_as_percent_of_the_mean_size": 27.9, "mean_absolute_difference_in_changes_between_members_as_percent_of_their_mean_size": 6.2}}}, {"quantity": "the crystal's ionisation energy through the film's faces, as their mean, in eV", "methods_and_checks": ["Single points, in VASP unless another code is named, on r²SCAN+rVV10 structures that the learned potential PET-MAD searched, at 0 K with static nuclei. One-shot HSE06 is HSE06's energy and levels on r²SCAN+rVV10's orbitals, without self-consistency. The crystals' ionisation energies in HSE06, one-shot or self-consistent, against 9 from photoemission on oxides and GaN: 7% off on average (our mark is 10%), and 3 are too large in size; the changes between them are 71% off (mark 50%), and 24 of 27 go the right way. This missed our marks. A search with twice the effort, from another seed, found a lower form, by over 0.02 J/m², in 0 of 40 bare films that keep their phase. The largest gain was 0.00 J/m², or 0% of their mean surface energy. The records give the forms so found, but a film with no such start may have missed as much. One-shot gaps are wider than self-consistent ones by 10% in TiO2, 32% in CeO2, and within 5% of them in our other compounds that had both."], "members": [{"member": "Al2O3", "r²SCAN+rVV10": 7.23, "one-shot HSE06": 8.04}, {"member": "Ga2O3", "r²SCAN+rVV10": 7.26, "one-shot HSE06": 8.04}], "agreement": {"margin": 0.05, "one-shot HSE06 against r²SCAN+rVV10": {"on_each_member's_sign": {"agree": 2, "disagree": 0}, "on_each_pair's_order": {"agree": 0, "disagree": 0, "too_close_to_tell": 1}, "mean_difference": 0.795, "mean_absolute_difference_as_percent_of_the_mean_size": 11.0, "mean_absolute_difference_in_changes_between_members_as_percent_of_their_mean_size": null}}}, {"quantity": "the mean surface stress, in N/m", "methods_and_checks": ["Single points, in VASP unless another code is named, on r²SCAN+rVV10 structures that the learned potential PET-MAD searched, at 0 K with static nuclei. One-shot HSE06 is HSE06's energy and levels on r²SCAN+rVV10's orbitals, without self-consistency. It hasn't been checked against measurements. A search with twice the effort, from another seed, found a lower form, by over 0.02 J/m², in 0 of 40 bare films that keep their phase. The largest gain was 0.00 J/m², or 0% of their mean surface energy. The records give the forms so found, but a film with no such start may have missed as much."], "members": [{"member": "Al2O3", "r²SCAN+rVV10": 0.84}, {"member": "Ga2O3", "r²SCAN+rVV10": 0.8}]}]}